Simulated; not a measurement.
{"material": "amorphous Si₄₇Al₂₉Li₁₇Ba₇ oxide", "nominal_atomic_percent": {"Al": 11.46, "Ba": 2.77, "Li": 6.72, "O": 60.47, "Si": 18.58}, "how_its_cells_were_made": "The learned potential PET-MAD-S 1.6 cooled 6 melts of about 100 atoms (starting temperature 4000 to 4500 K) at 110 to 120 K/ps, with its pressure corrected to DFT's, to 45% of their starting temperature, and then to 300 K in a few ps. VASP, in r²SCAN+rVV10 without spin, then relaxed each glass's atoms and volume at 0 K. Springs kept the hot anions from pairing. So fast a quench leaves more disorder than a real glass has, and the composition may really crystallise or unmix.", "cell": "Number 1 of 6. One cell's values scatter about the glass's.", "atoms_in_the_cell": {"Al": 11, "Ba": 3, "Li": 7, "O": 61, "Si": 19}, "structure": {"method": "A learned potential's quench, last relaxed in r²SCAN+rVV10 by our DFT code.", "cubic_cell_side_angstrom": 10.737, "positions_angstrom": {"Al": [[1.29, 6.31, 9.14], [4.38, 8.83, 0.23], [7.28, 9.02, 4.71], [3.93, 1.06, 10.23], [2.95, 4.53, 7.73], [0.52, 8.25, 6.82], [5.63, 0.46, 3.92], [10.55, 1.18, 10.28], [8.05, 0.76, 8.89], [10.3, 0.61, 7.3], [6.66, 10.6, 0.74]], "Ba": [[6.01, 3.11, 6.96], [5.46, 7.1, 7.18], [10.05, 4.09, 7.04]], "Li": [[9.85, 2.67, 1.59], [3.55, 2.06, 4.82], [1.25, 10.47, 4.92], [5.07, 5.46, 4.31], [1.79, 6.37, 0.98], [5.9, 10.42, 7.22], [5.95, 6.52, 1.35]], "O": [[4.48, 5.18, 8.56], [6.82, 8.81, 0.78], [10.24, 0.45, 3.94], [3.83, 7.05, 4.21], [1.6, 0.04, 2.7], [8.94, 10.18, 7.96], [7.06, 3.94, 10.01], [5.04, 10.48, 0.06], [6.21, 6.1, 3.04], [9.25, 1.57, 6.01], [6.67, 1.12, 7.99], [9.0, 4.49, 0.98], [0.4, 9.95, 6.52], [4.12, 9.18, 7.05], [9.0, 5.2, 8.93], [5.07, 7.37, 10.16], [8.68, 5.2, 3.59], [5.66, 9.19, 3.89], [2.23, 2.58, 3.22], [2.16, 4.39, 1.32], [9.58, 7.72, 7.07], [2.05, 5.2, 3.92], [9.6, 1.61, 8.81], [7.66, 10.73, 4.47], [1.02, 8.17, 0.48], [3.21, 9.45, 4.5], [1.47, 7.3, 5.62], [2.45, 3.73, 9.37], [2.8, 1.36, 0.81], [6.54, 0.77, 2.29], [10.37, 6.58, 2.0], [0.03, 4.03, 2.76], [5.1, 0.36, 5.61], [4.04, 0.83, 3.19], [2.78, 6.42, 10.11], [0.9, 1.84, 7.4], [0.41, 2.75, 0.05], [2.98, 9.32, 10.06], [5.04, 2.4, 10.39], [3.5, 5.47, 6.12], [0.59, 10.44, 9.72], [3.26, 1.0, 8.63], [3.26, 2.98, 6.85], [4.0, 8.45, 1.94], [4.92, 4.99, 0.44], [0.54, 5.35, 10.38], [8.06, 7.62, 4.19], [7.51, 6.37, 0.12], [2.66, 0.63, 6.04], [6.8, 5.52, 5.48], [6.5, 3.37, 1.73], [9.28, 8.22, 0.1], [10.18, 0.82, 1.28], [7.56, 8.18, 8.89], [1.41, 5.42, 7.67], [10.27, 9.14, 2.41], [7.22, 8.91, 6.47], [7.93, 0.49, 10.57], [5.99, 2.31, 4.18], [1.08, 8.03, 8.62], [8.46, 2.25, 3.38]], "Si": [[9.65, 5.15, 2.32], [10.35, 8.03, 1.27], [2.73, 1.18, 2.38], [7.41, 6.13, 4.09], [8.42, 8.7, 7.57], [6.89, 2.3, 2.85], [4.29, 5.94, 9.99], [4.17, 8.52, 3.53], [10.73, 10.69, 2.47], [7.72, 7.94, 10.5], [5.81, 3.6, 0.27], [1.41, 3.97, 10.56], [8.26, 5.0, 10.3], [1.43, 9.1, 9.87], [2.6, 6.3, 5.07], [8.87, 1.09, 4.53], [1.67, 4.06, 2.83], [2.49, 1.62, 7.38], [3.78, 10.17, 5.88]]}}, "density": {"method": "The volume that VASP's r²SCAN+rVV10 gave after the learned potential's quench.", "known_error": "It was 4% from the measured density (root mean square) in 45 oxide glasses and dense films.", "g_per_cm3": 3.04}, "thermal_conductivity": {"method": "Calculated by the harmonic theory of Allen and Feldman, in r²SCAN+rVV10 without spin, by our plane-wave PAW DFT code. That relaxed the cell's atoms again at its volume, to 0.003 eV/Å, and found its force constants by perturbation theory, at 500 eV and Γ. They were interpolated to 4×4×4 wavevectors, with the long-ranged forces of the Born charges. A mode's diffusivity sums its couplings to the others by the heat flux, and we gave that sum's delta function a Gaussian's standard deviation of 1.4 meV, which is four spacings of the lower half of the modes. The modes have Bose–Einstein statistics, and the structure is frozen at every temperature. Anharmonicity, the long free paths of sound waves, any electrons' heat and a film's interfaces are left out.", "known_error": "It usually reads low, and it failed its check on films. For about 55 bulk oxide glasses at room temperature, it gave a median 0.8 of the measured value, and 0.65 to 1.1 for eight in ten. About a quarter of those were measured as diffusivities, which we multiplied by our own heat capacities. For 19 oxide and nitride films the median was 0.8 too, but that range was 0.5 to 1.6, and it predicted the changes between one laboratory's films no better than assuming none. In–Zn and In–Ga–Zn oxides read 0.45 to 0.75, and no oxide of Hf or Zr could be checked. Other temperatures are nearly unchecked, and the cold values can be much lower still, as Si₃N₄'s was at 100 K.", "at_300_k_w_per_m_k": 1.0, "along_x_y_and_z_at_300_k_w_per_m_k": [1.05, 1.03, 0.932], "by_temperature_w_per_m_k": {"100 K": 0.451, "150 K": 0.662, "200 K": 0.814, "250 K": 0.923, "300 K": 1.0, "400 K": 1.11, "500 K": 1.17, "600 K": 1.22}}, "dielectric_response": {"method": "Perturbation theory in r²SCAN+rVV10 by our DFT code, on a shifted 2×2×2 mesh, with the ions' part from the harmonic modes at Γ. One soft mode can dominate that part in a cell.", "known_error": "These weren't themselves checked against measurements. In 356 oxide cells both constants were a median 2% above those of a method in VASP, whose static constant erred by about 25% against measured oxides. That one was 1.6 to 1.8 times too high for five of nine films with much La or Zr, and only 0.4 to 0.6 of the four highest measured constants, those of Nb₂O₅, SrTa₂O₆, LaLuO₃ and a bismuth borate.", "electronic_dielectric_constant": 2.6, "static_dielectric_constant": 8.03, "mean_born_charges_e": {"Al": 2.77, "Ba": 2.62, "Li": 1.07, "O": -1.75, "Si": 3.19}}, "run_times": ["r²SCAN+rVV10 relaxation, perturbation theory with a field and Allen–Feldman sums in our DFT code (101 atoms): 412 s on 16 vCPUs (AMD EPYC)."]}